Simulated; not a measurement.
{"formula": "Ba5(BO3)3F", "space_group": "Pnma", "property": "relaxed structure and ground state", "method": {"name": "vdW-DF3-opt2", "program": "VASP 6.6.1", "in_general": "The crystal is relaxed with density functional theory in VASP, a plane-wave PAW code, using vdW-DF3-opt2, a nonlocal van der Waals functional, with spin. DFT starts from a learned potential's guess (PET-MAD or PET-OMat) where that lies near the starting structure, and from the starting structure too where the guess goes far. A few collinear magnetic orders are tried wherever a moment survives, and the relaxation keeps the starting symmetry unless such an order lowers it. All this is at 0 K, for perfectly ordered crystals, without zero-point energy, spin–orbit coupling or a Hubbard U. VASP gives the energies, forces and stresses, and our own optimiser moves the atoms and the cell, with the stress corrected for the finite cutoff."}, "values": {"volume_Å3_per_atom": 15.94, "density_g_per_cm3": 5.1, "formation_energy_eV_per_atom": -3.094, "band_gap_eV": 4.06, "least_direct_gap_eV": 4.06, "magnetic_order": "none"}, "structure": {"cell": {"a": 7.573, "b": 14.738, "c": 10.285}, "sites": [["Ba", "4c", 0.2113, 0.25, 0.0214], ["Ba", "8d", 0.0275, 0.6103, 0.2514], ["Ba", "8d", 0.2416, 0.1197, 0.3737], ["B", "4c", 0.2188, 0.25, 0.6143], ["B", "8d", 0.1986, 0.04, 0.0598], ["O", "4c", 0.0626, 0.25, 0.5448], ["O", "4c", 0.2174, 0.25, 0.75], ["O", "4c", 0.3792, 0.25, 0.5497], ["O", "8d", 0.0884, 0.0881, 0.1431], ["O", "8d", 0.2173, 0.0378, 0.6043], ["O", "8d", 0.2249, 0.0687, 0.9322], ["F", "4c", 0.3989, 0.25, 0.2354]], "relaxed_in": "vdW-DF3-opt2", "starting_structure": "a measured one from the Crystallography Open Database", "before_relaxation": {"space_group": "Pnma", "cell": {"a": 7.608, "b": 14.83, "c": 10.287}, "sites": [["Ba", "4c", 0.2123, 0.25, 0.0207], ["Ba", "8d", 0.0262, 0.6101, 0.2517], ["Ba", "8d", 0.2441, 0.1195, 0.3737], ["B", "4c", 0.2194, 0.25, 0.6147], ["B", "8d", 0.1996, 0.0407, 0.0597], ["O", "4c", 0.0654, 0.25, 0.5461], ["O", "4c", 0.2187, 0.25, 0.7494], ["O", "4c", 0.3794, 0.25, 0.5507], ["O", "8d", 0.0919, 0.0884, 0.1428], ["O", "8d", 0.2193, 0.0373, 0.6052], ["O", "8d", 0.2265, 0.0685, 0.9336], ["F", "4c", 0.3984, 0.25, 0.2351]]}}, "measured": ["Measured at an unlisted temperature: a = 7.608 Å, b = 14.830 Å and c = 10.287 Å (Rashchenko et al., Journal of Applied Crystallography, 2013; COD 2300387). The relaxed volume is 1.1% smaller. In the measured cell, the relaxed fractional coordinates put every atom within 0.03 Å of its measured place."], "notes_on_the_results": {"notes": ["Relaxed Ba₅(BO₃)₃F: space group Pnma, 72 atoms in the primitive cell, 15.94 Å³ per atom, 5.10 g/cm³", "Neighbours: Ba1 has 7 O at 2.62 to 2.85 Å and 1 F at 2.62 Å [1 more F at 3.44 Å]. Ba2 has 9 O at 2.60 to 3.16 Å. Ba3 has 6 O at 2.67 to 2.94 Å and 2 F at 2.67 and 3.42 Å [1 more O at 3.63 Å]. B1 and B2 have 3 O at 1.38 to 1.40 Å. O1, O2 and O3 have 1 B at 1.38 to 1.40 Å and 5 Ba at 2.62 to 3.02 Å. O4 and O6 have 1 B at 1.39 Å and 4 Ba at 2.67 to 3.16 Å. O5 has 1 B at 1.39 Å and 3 Ba (1 at 2.60, 1 at 2.67 and 1 at 2.68 Å). F has 6 Ba (3 at 2.62 to 2.67 and 3 at 3.42 to 3.44 Å). The shortest Ba–B distance is 3.07 Å and Ba–Ba 3.79 Å.", "Formation energy: −3.094 eV per atom, from bcc Ba (space group Im-3m), α-rhombohedral B (space group R-3m), O₂ molecules and F₂ molecules.", "Magnetism: no moments survive from a start with parallel spins.", "Band gap (vdW-DF3-opt2): 4.06 eV, direct, at Γ."]}, "run_times": {"this_calculation": ["The learned potential PET-MAD, first guess at the structure, which DFT may not use (72 atoms): 19 s on 4 vCPUs (AMD EPYC).", "VASP, vdW-DF3-opt2 single point, 2 runs (72 atoms): 9.5 min (4 k-points, spin-polarised, light settings) and 14 min (16 k-points) on 32 vCPUs (AMD EPYC).", "The learned potential PET-OMat, finite-difference Hessian to precondition DFT's relaxation (72 atoms): 19 s on 4 vCPUs (AMD EPYC).", "VASP, vdW-DF3-opt2 relaxation (72 atoms, 4 k-points, 5 steps): 20 min on 32 vCPUs (AMD EPYC).", "VASP, vdW-DF3-opt2 single point with band energies (72 atoms, 12 k-points, bands at 32 k-points): 48 min on 32 vCPUs (AMD EPYC).", "Together these used 49 vCPU-hours."]}}